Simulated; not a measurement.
{"formula": "La2MgO2Se2", "space_group": "P-4m2", "property": "Pockels effect", "method": {"name": "r²SCAN perturbation theory for χ⁽²⁾, the Raman tensors, the Born charges and the vibrations at Γ, in a clamped cell at 0 K and at low optical frequency", "program": "The DFT code, with our own scripts for combining those by Veithen, Gonze and Ghosez's formula", "known_error": "In our tests on ten bulk crystals with gaps over 1.5 eV in r²SCAN, a main entry was typically 16% from the measured one and 0.6 to 1.3 times it, but three or four times off against films of AlN and GaN, and other entries were rougher."}, "notes": ["r is in Voigt's notation, with x, y and z along a, b and c. Symmetry gives the entries that aren't listed, and all change sign in the inverted crystal.", "Each largest value is over all polarisations of the light and directions of the field. The field's sense, which isn't given, is the one that makes r positive, and its parts' signs follow that.", "A field E changes the refractive index n by −n³rE/2.", "The remaining notes are on the crystal's structure and ground state.", "The gap in r²SCAN is typically 20 to 30% too narrow, by our tests."], "structure": {"cell": {"a": 4.05, "c": 9.328}, "sites": [["La", "2g", 0, 0.5, 0.3675], ["Mg", "1a", 0, 0, 0], ["O", "1c", 0.5, 0.5, 0.5], ["O", "1d", 0, 0, 0.5], ["Se", "2g", 0, 0.5, 0.825]], "relaxed_in": "r²SCAN", "starting_structure": "a calculated one, made by putting other elements into a structure from the Materials Project or the Crystallography Open Database and relaxing it with the learned potential PET-OMat"}, "values": {"largest_r_pm_per_V": 0.12, "largest_n3r_pm_per_V": 1.4, "largest_n3r_over_the_permittivity_along_the_field_pm_per_V": 0.08, "of_the_largest_r": {"light_polarised": "at θ = 47° from z and φ = 0° from x", "field": "at θ = 73° from z and φ = 180° from x", "electrons_part_pm_per_V": 0.2, "ions_part_pm_per_V": -0.08, "clamped_permittivity_along_the_field": 17.6, "vibrations_that_give_most": [{"frequency_cm-1": 88, "part_pm_per_V": 0.45, "kinetic_energy": "89% on Se"}, {"frequency_cm-1": 228, "part_pm_per_V": -0.36, "kinetic_energy": "77% on Mg and 23% on Se"}, {"frequency_cm-1": 70, "part_pm_per_V": -0.19, "kinetic_energy": "52% on Se, 34% on La and 12% on Mg"}]}, "of_the_largest_n3r_over_the_permittivity": {"light_polarised": "at θ = 54° from z and φ = 0° from x", "field": "at θ = 46° from z and φ = 180° from x", "refractive_index": 2.276, "r_pm_per_V": 0.11, "electrons_part_pm_per_V": 0.06, "ions_part_pm_per_V": 0.05, "clamped_permittivity_along_the_field": 15.1, "vibrations_that_give_most": [{"frequency_cm-1": 88, "part_pm_per_V": 0.32, "kinetic_energy": "89% on Se"}, {"frequency_cm-1": 228, "part_pm_per_V": -0.26, "kinetic_energy": "77% on Mg and 23% on Se"}]}, "r_pm_per_V": {"r51": -0.11, "r13": 0.06}, "electrons_parts_pm_per_V": {"r51": -0.24, "r13": -0.23}, "ions_parts_pm_per_V": {"r51": 0.13, "r13": 0.29}, "refractive_indices_for_light_polarised": {"across c": 2.303, "along c": 2.227}}, "ground_state": {"method": "r²SCAN", "program": "dft", "energy_above_hull_meV_per_atom": 53, "magnetic_order": "none"}, "notes_on_the_results": {"notes": ["The electrons' response keeps r²SCAN's own gap, which is about 3.2 eV on its k-mesh, though a mesh can miss the band edges. The cell is clamped, as above its acoustic resonances, so the part that a piezoelectric strain adds is left out.", "An assumed error of 0.06 eV/Å² in the force constants could change the largest r by about 0.03 pm/V.", "The product n³r is largest for about the same light and field as r.", "An assumed error of 0.06 eV/Å² in the force constants could change the r in the largest n³r over the permittivity by about 0.02 pm/V."]}, "run_times": {"this_property": ["r²SCAN DFPT Raman tensors and χ⁽²⁾ with their ground state (7 atoms, 32 k-points, 324-point k-mesh for the density and further k-points of its own for the field's response): 79 s on 16 vCPUs (AMD EPYC).", "r²SCAN DFPT Γ-point phonons, permittivity and Born charges with their ground state (7 atoms, 64 k-points, further k-points of its own for the field's response): 60 s on 4 vCPUs (AMD EPYC).", "Together these used 25 vCPU-minutes."]}}